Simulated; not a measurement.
{"formula": "TeSe2", "space_group": "P1", "property": "band gap", "method": {"name": "HSE06, without phonons or spin–orbit coupling, but for the values that name the coupling", "program": "dft", "known_error": "In our tests on 150 semiconductors to which it gave 1 to 4 eV, HSE06 missed the measured gap by 0.3 eV on average, and was up to about 1 eV too narrow in ionic ones."}, "notes": ["HSE06's band edges were sought on its k-mesh, at points where the ground state's bands lie at or near their edges, and where its own levels pointed to a narrower gap. So a place that symmetry doesn't fix is usually taken from those bands, and is only rough.", "The change that spin–orbit coupling makes to the gap is from HSE06 made self-consistent with it.", "In our tests on 16 gaps under 4 eV, HSE06 with the coupling was 0.2 eV narrower than measured on average, and it can be 1 eV narrower in an ionic crystal.", "Coordinates of k are in the reciprocal axes of the conventional cell."], "caution": "The crystal's structure or ground state is in some doubt; see the notes after the results.", "values": {"band_gap_eV": 1.52, "gap_type": "indirect", "valence_top_at": "near k = (−0.14, 0.23, 0.48)", "conduction_bottom_at": "near k = (0.27, −0.5, 0.47)", "least_direct_gap_eV": 1.74, "least_direct_gap_at": "near k = (0.26, −0.45, 0.32)", "band_gap_with_spin_orbit_eV": 1.46, "least_direct_gap_with_spin_orbit_eV": 1.62}, "structure": {"cell": {"a": 4.127, "b": 5.025, "c": 8.84, "alpha": 91.58, "beta": 91.3, "gamma": 90.01}, "sites": [["Te", "1a", 0, 0, 0], ["Te", "1a", 0.487, 0.6431, 0.12], ["Se", "1a", 0.4693, 0.1086, 0.4154], ["Se", "1a", 0.4838, 0.7891, 0.6095], ["Se", "1a", 0.4673, 0.3348, 0.8845], ["Se", "1a", 0.8313, 0.4504, 0.5115]], "relaxed_in": "r²SCAN+rVV10", "starting_structure": "a calculated one from the Alexandria database"}, "ground_state": {"method": "r²SCAN+rVV10", "program": "dft", "energy_above_hull_meV_per_atom": 36, "band_gap_eV": 1.09, "band_gap_with_spin_orbit_eV": 1.03, "magnetic_order": "none"}, "notes_on_the_results": {"notes": ["The remaining notes are on the crystal's structure and ground state.", "The crystal's relaxation moved far from the starting structure.", "The crystal lies 36 meV per atom above another structure of this formula, one from the Materials Project in space group C2, whose strongest bonds, judged by their lengths, form chains."]}, "run_times": {"this_property": ["HSE06 single point with band energies, 2 runs (6 atoms): 13 s (24 k-points, bands at 3 k-points) and 39 s (96 k-points, bands at 12 k-points) on 16 vCPUs (AMD EPYC).", "HSE06+SOC single point with band energies (6 atoms, 24 k-points, bands at 3 k-points): 90 s on 16 vCPUs (AMD EPYC).", "Together these used 38 vCPU-minutes."]}}